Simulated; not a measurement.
{"formula": "Rb2ZnGeS4", "space_group": "Fddd", "property": "orbital make-up of the electronic states", "method": {"name": "r²SCAN+rVV10, with Löwdin's projections of the states", "program": "our DFT code", "known_error": "In our tests on 61 crystals, our DFT code and VASP agreed within 0.05 eV on a centre and 1 point on a share nine times in ten, but another choice of orbitals often changes a share by 10 to 60% of itself, and typically moves a centre by 0.1 eV, or by 0.3 for an early metal's d and 0.7 for a metal's p."}, "notes": ["Our DFT code projects the states on free atoms' orbitals, made orthogonal by Löwdin's method, and our own script averages over energy, so counts and shares are approximate.", "A shell's centre is the mean energy of the middle 80% of its filled states, over all its element's atoms, and its marks are the means around their 10% and 90% points. Its count includes its share of the bonds, so a formally empty shell has one too.", "In our tests against measurement (in arXiv:1505.05245 and arXiv:2007.11150), r²SCAN put the d states of Zn and Cd 1.6 to 3.2 eV too high.", "Energies are from the valence-band top, and states are counted down to −17 eV. A shell may have gaps between its marks, so its centre is a mean and needn't be a level. Weight in a distant band can pull a mark far out, and the centre too.", "The shares of the highest filled and the lowest empty state are means over any states that are degenerate with them. Those within 0.3 eV can differ, since a flatter band nearby can outweigh that state.", "The rest of the states lies in shells that aren't named, such as most elements' outer s, or in no orbital, as between the atoms. Most metals' empty p shells aren't projected on, so their neighbours' counts and shares take in part of that weight.", "These states are calculated without spin–orbit coupling, which would split Rb 4p.", "The remaining notes are on the crystal's structure and ground state.", "The gap in r²SCAN+rVV10 is typically 20 to 30% too narrow, by our tests."], "structure": {"origin_choice": 2, "cell": {"a": 5.882, "b": 13.15, "c": 22.743}, "sites": [["Rb", "16g", 0.125, 0.125, 0.444], ["Zn", "8a", 0.125, 0.125, 0.125], ["Ge", "8b", 0.125, 0.125, 0.625], ["S", "32h", 0.107, 0.2812, 0.9297]], "relaxed_in": "r²SCAN+rVV10", "starting_structure": "a calculated one from the Alexandria database"}, "values": {"filled_shells": {"Rb 4p": {"electrons_per_atom": 6.0, "centre_eV": -9.99, "lower_mark_eV": -10.1, "upper_mark_eV": -9.9}, "Zn 3d": {"electrons_per_atom": 10.0, "centre_eV": -5.67, "lower_mark_eV": -5.9, "upper_mark_eV": -5.0}, "Ge 4s": {"electrons_per_atom": 1.2, "centre_eV": -9.56, "lower_mark_eV": -13.6, "upper_mark_eV": -5.9}, "Ge 4p": {"electrons_per_atom": 2.3, "centre_eV": null, "lower_mark_eV": null, "upper_mark_eV": -2.6}, "S 3p": {"electrons_per_atom": 4.9, "centre_eV": -1.56, "lower_mark_eV": -4.4, "upper_mark_eV": -0.2}}, "shares_within_0.3_eV_of_the_valence_band_top_percent": {"S 3p": 95, "Zn 3d": 2, "the rest": 2}, "shares_within_0.3_eV_of_the_conduction_band_bottom_percent": {"S 3p": 48, "Ge 4s": 31, "Ge 4p": 1, "the rest": 20}, "shares_of_the_highest_filled_state_percent": {"S 3p": 98, "the rest": 1}, "shares_of_the_lowest_empty_state_percent": {"S 3p": 44, "Ge 4s": 28, "the rest": 28}}, "ground_state": {"method": "r²SCAN+rVV10", "program": "our DFT code", "energy_above_hull_meV_per_atom": 13, "magnetic_order": "none"}, "notes_on_the_results": {"notes": ["Part of Ge 4p lies far down, among the s bands, which pull its lower mark down to −11.9 eV, and can pull its centre too, which comes out at −6.04 eV, so neither is given as a value.", "The highest energy at which Rb 4p holds most of the states is −9.84 eV, and the next band begins 2.85 eV above that."]}, "run_times": {"this_property": ["Our DFT code, r²SCAN+rVV10 single point with density of states (16 atoms, 5×5×5 k-mesh, 11×11×11 k-mesh for the density of states): 41 s on 16 vCPUs (AMD EPYC)."]}}